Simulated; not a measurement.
{"formula": "PdTi3S6", "space_group": "R-3", "property": "electric field gradients and quadrupole couplings", "method": {"name": "r²SCAN", "program": "dft", "known_error": "In our tests on 74 crystals, 83 quadrupole couplings of various elements lay typically 10% from the measured ones, and within 25% four times in five, though small ones can be far off."}, "notes": ["The gradients are for atoms at rest. Vzz is the tensor's principal value of largest size. A coupling is the size of eQVzz/h, for the isotope's tabulated quadrupole moment Q (Stone, IAEA, INDC(NDS)-0833, 2021). A site's number counts its element's sites in the structure's order."], "caution": "Some of these results are doubtful; see the notes after them.", "values": {"sites": {"Pd": {"Vzz_1e21_V_per_m2": null}, "Ti1": {"Vzz_1e21_V_per_m2": -1.09, "asymmetry": 0.0, "Vzz_axis": "along c", "isotope": "49Ti", "quadrupole_coupling_size_MHz": 6.51, "highest_NQR_line_MHz": 1.4}, "Ti2": {"Vzz_1e21_V_per_m2": -1.35, "asymmetry": 0.0, "Vzz_axis": "along c", "isotope": "49Ti", "quadrupole_coupling_size_MHz": 8.07, "highest_NQR_line_MHz": 1.73}, "S": {"Vzz_1e21_V_per_m2": 4.86, "asymmetry": 0.13, "isotope": "33S", "quadrupole_coupling_size_MHz": 8.16, "highest_NQR_line_MHz": 4.09}}}, "structure": {"cell": {"a": 5.938, "c": 17.775}, "sites": [["Pd", "3a", 0, 0, 0], ["Ti", "3b", 0, 0, 0.5], ["Ti", "6c", 0, 0, 0.1708], ["S", "18f", 0.0018, 0.335, 0.0868]], "relaxed_in": "r²SCAN", "starting_structure": "a calculated one from the Alexandria database"}, "ground_state": {"method": "r²SCAN", "program": "dft", "energy_above_hull_meV_per_atom": 0, "magnetic_order": "none"}, "notes_on_the_results": {"notes": ["In 10²¹ V/m², Vzz comes out as +1.68 (asymmetry 0.00) at Pd. That isn't given as a value, since it's what is left of large parts that cancel, on which our codes have disagreed.", "At S, a coarser mesh of k-points may change the gradient by up to a quarter, or by 0.04 × 10²¹ V/m² where it is small."]}, "run_times": {"this_property": ["r²SCAN single point with electric field gradients, 2 runs (10 atoms): 15 s (11×11×11 k-mesh) and 23 s (2,560 k-points) on 16 vCPUs (AMD EPYC)."]}}